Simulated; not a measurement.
{"formula": "LaCrTiO6", "space_group": "P-31c", "property": "effective masses", "method": {"name": "r²SCAN+U without spin–orbit coupling or phonons, as the bare bands' conductivity masses, averaged over each edge's carriers at 300 K", "program": "The DFT code and BoltzTraP2 26.3.1"}, "notes": ["A carrier's mass is the harmonic mean over directions.", "The distance to the next band is the least at one k-point, among the states within 0.1 eV of the edge.", "A density-of-states mass is that of one band with both spins which would hold as many carriers.", "The moments are held in their order, which a real crystal may have lost at 300 K. Another order, even of nearly the same energy, can halve or double a heavy mass.", "These masses can depend strongly on the U, and with the same U two codes differed by a quarter in one of our tests. Real carriers in such a crystal may hop as small polarons, which are left out.", "Coordinates of k are in the reciprocal axes of the conventional cell.", "The remaining notes are on the crystal's structure and ground state.", "r²SCAN+U can choose the wrong magnetic order, or give one to a crystal that really has none."], "caution": "Some of these results are doubtful; see the notes after them.", "values": {"electron_mass_mₑ": 3.5, "electron_masses_by_direction_mₑ": {"in the ab plane": 2.9, "along c": 6.0}, "electron_density_of_states_mass_mₑ": 3.4, "effective_density_of_conduction_states_at_300_K_per_cm3": 1.6e+20, "conduction_bottom_at": "near k = (0.67, −0.33, 0.37)", "distance_to_the_next_conduction_band_of_its_spin_eV": 0.0, "distance_to_the_conduction_bottom_of_the_other_spin_eV": 1.13, "hole_mass_mₑ": 4.0, "hole_masses_by_direction_mₑ": {"in the ab plane": 3.4, "along c": 5.9}, "hole_density_of_states_mass_mₑ": 5.6, "effective_density_of_valence_states_at_300_K_per_cm3": 3.3e+20, "valence_top_at": "near k = (0.31, 0.31, 0.22)", "distance_to_the_next_valence_band_of_its_spin_eV": 0.0, "distance_to_the_valence_top_of_the_other_spin_eV": 0.7}, "structure": {"cell": {"a": 5.046, "c": 10.311}, "sites": [["La", "2b", 0, 0, 0], ["Cr", "2c", "1/3", "2/3", 0.25], ["Ti", "2d", "2/3", "1/3", 0.25], ["O", "12i", 0.0126, 0.3864, 0.1468]], "relaxed_in": "r²SCAN+U (U = 1 eV on Cr and 1.4 eV on Ti)", "starting_structure": "a calculated one from the Open Quantum Materials Database"}, "ground_state": {"method": "r²SCAN+U", "program": "dft", "energy_above_hull_meV_per_atom": 115, "magnetic_order": "ferromagnetic"}, "notes_on_the_results": {"notes": ["The gap of these bands, 0.46 eV, is well under HSE06's, 1.97, but HSE06 can overstate the gaps of such compounds, so either may be the nearer.", "The real crystal may be a metal, without these band edges.", "The remaining notes are on the crystal's structure and ground state.", "In our tests on oxides of tetravalent or pentavalent Cr, so narrow a gap in r²SCAN with a U was typically a quarter of HSE06's. So it may be several times too narrow, though the only one that we could set against measurement was too wide."], "on_the_method": {"known_error": "We have no test on magnets or on bands as narrow as its electrons' and holes', whose masses depend strongly on the functional and the U, and whose real carriers often hop as small polarons."}}, "run_times": {"this_property": ["r²SCAN+U single point with band energies, 6 runs (18 atoms, 256 k-points, spin-polarised): from 11 s (bands at 2 k-points) to 41 s (bands at 320 k-points) on 16 vCPUs (AMD EPYC), summing to 2.4 min.", "BoltzTraP2, band interpolation and Boltzmann transport (18 atoms, 6 bands, 235 irreducible k-points): 6 s on 4 vCPUs (AMD EPYC).", "Together these used 39 vCPU-minutes."]}}